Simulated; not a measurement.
{"formula": "Ni2Pt8Ga", "space_group": "C2/m", "property": "relaxed structure and formation energy", "method": {"name": "r²SCAN", "program": "our DFT code", "known_error": "On magnetic metals in our tests, it missed measured formation enthalpies by 0.08 eV per atom and volumes by 2% on average. Its competing phases and elements may have used any of our builds. Put on one zero, their energies agreed within 0.13 meV per atom in nine of ten, but about one magnetic run in fifty ended in another state."}, "notes": ["A learned potential took the relaxation's first steps, and DFT finished it. No distortion of lower symmetry was looked for, except any that an order of spins or orbitals brings, so the crystal may be unstable against one.", "The values with spin–orbit coupling rest on a further run, with no atom moved and the spins started along c. All the others leave it out. In our tests on six compounds, our DFT code and VASP differed by 0.01 eV per atom on average in the coupling's effect on the formation energy.", "The hull is built from a list of measured and predicted phases of these elements, in the same method. Most of those were relaxed by a learned potential and then loosely by DFT, which in a few left the potential's cell as it was.", "In our tests the cohesive energies of 22 transition metals missed by 0.4 eV per atom on average, and a compound carries its elements' errors in proportion.", "The states at the Fermi level are averaged over about 0.1 eV.", "A label such as Pt1 counts that element's sites, in the structure's order.", "The formation energy is relative to ferromagnetic fcc Ni, fcc Pt and α-Ga.", "Our list of phases has no other structure of this formula, so none was compared.", "r²SCAN can give a metal moments that are too large, or that the real one lacks, and can choose the wrong order."], "values": {"formation_energy_eV_per_atom": -0.192, "energy_above_hull_meV_per_atom": 54, "cohesive_energy_eV_per_atom": 5.43, "band_gap_eV": 0.0, "states_at_fermi_level_per_eV_per_atom": 0.8, "unenhanced_sommerfeld_coefficient_mJ_per_K2_per_mol_of_atoms": 1.88, "density_g_per_cm3": 18.21, "volume_Å3_per_atom": 14.49, "magnetic_order": "ferromagnetic", "kind_of_order_is_decided_in_this_method": true, "net_moment_μB_per_formula_unit": 3.53, "formation_energy_with_spin_orbit_eV_per_atom": -0.176, "band_gap_with_spin_orbit_eV": 0.0, "states_at_fermi_level_with_spin_orbit_per_eV_per_atom": 0.83, "dimensions_of_bonding": 3, "is_polar": false, "nearest_neighbours_Å": {"Ni–Pt": 2.59, "Pt–Ga": 2.65}, "neighbours": {"Ni": "10 Pt at 2.59 to 2.80 Å and 2 Ni at 2.80 Å [cuboctahedron]", "Pt1": "3 Ni (2 at 2.67 and 1 at 2.68 Å), 8 Pt at 2.69 to 2.88 Å and 1 Ga at 2.75 Å [cuboctahedron]", "Pt2": "3 Ni (1 at 2.64 and 2 at 2.80 Å), 1 Ga at 2.65 Å and 8 Pt (3 at 2.73, 4 at 2.74 and 1 at 2.77 Å) [cuboctahedron]", "Pt3": "3 Ni (1 at 2.59 and 2 at 2.66 Å), 7 Pt at 2.69 to 2.83 Å and 2 Ga at 2.84 Å [cuboctahedron]", "Pt4": "1 Ni at 2.69 Å, 2 Ga at 2.74 Å and 9 Pt at 2.74 to 2.83 Å [cuboctahedron]", "Ga": "12 Pt at 2.65 to 2.84 Å [cuboctahedron]"}, "shortest_distances_of_other_pairs_Å": {"Ni–Ga": 3.84, "Ga–Ga": 3.92}, "lowest_mixture_of_other_formulas": [{"formula": "Pt3Ga", "space_group": "P4/mbm", "share_of_atoms": 0.364, "formation_energy_eV_per_atom": -0.48, "structure_is_from": "the Materials Project"}, {"formula": "NiPt2", "space_group": "I4/mmm", "share_of_atoms": 0.364, "formation_energy_eV_per_atom": -0.125, "structure_is_from": "Alexandria"}, {"formula": "Ni2Pt7", "space_group": "P-31m", "share_of_atoms": 0.273, "formation_energy_eV_per_atom": -0.093, "structure_is_from": "Alexandria"}], "energy_above_that_mixture_meV_per_atom": 54}, "structure": {"cell": {"a": 13.829, "b": 3.924, "c": 6.104, "beta": 105.78}, "sites": [["Ni", "4i", 0.2751, 0, 0.3613], ["Pt", "4i", 0.0973, 0, 0.4566], ["Pt", "4i", 0.18, 0, 0.9235], ["Pt", "4i", 0.355, 0, 0.7974], ["Pt", "4i", 0.4547, 0, 0.2685], ["Ga", "2a", 0, 0, 0]], "relaxed_in": "r²SCAN", "before_relaxation": {"source": "a calculated one from the Alexandria database", "space_group": "C2/m", "cell": {"a": 13.923, "b": 3.955, "c": 6.165, "beta": 105.89}, "sites": [["Ni", "4i", 0.2755, 0, 0.3637], ["Pt", "4i", 0.0975, 0, 0.4534], ["Pt", "4i", 0.1806, 0, 0.9193], ["Pt", "4i", 0.3581, 0, 0.8038], ["Pt", "4i", 0.4536, 0, 0.2711], ["Ga", "2a", 0, 0, 0]]}}, "run_times": {"relaxation_and_ground_state": ["The learned potential PET-OMat, first guess at the structure, which DFT may not use (11 atoms): 10 s on 4 vCPUs (AMD EPYC).", "Our DFT code, r²SCAN single point, 2 runs (11 atoms): 23 s (336 k-points, light settings) and 26 s (72 k-points, spin-polarised) on 4 vCPUs (Intel Xeon).", "Our DFT code, r²SCAN single point, 20 runs (spin-polarised): from 12 s (11 atoms, 360 k-points, light settings) to 2.8 min (44 atoms, 160 k-points) on 16 vCPUs (Intel Xeon), summing to 17 min.", "Our DFT code, r²SCAN relaxation, 3 runs (spin-polarised): from 35 s (11 atoms, 240 k-points, 6 steps) to 3.1 min (22 atoms, 320 k-points, 5 steps) on 16 vCPUs (Intel Xeon), summing to 4.5 min.", "Our DFT code, r²SCAN single point with band energies (11 atoms, 640 k-points, bands at 404 k-points, spin-polarised): 53 s on 16 vCPUs (Intel Xeon).", "Our DFT code, r²SCAN single point with density of states (11 atoms, 135 k-points, 1,080-point k-mesh for the density of states, spin-polarised): 16 s on 16 vCPUs (Intel Xeon).", "Our DFT code, r²SCAN+SOC single point with density of states (11 atoms, 135 k-points, 1,080-point k-mesh for the density of states): 2.3 min on 16 vCPUs (Intel Xeon).", "Together these used 6.7 vCPU-hours."]}}